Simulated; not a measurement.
{"formula": "NaBeB3O6", "space_group": "Pna2_1", "property": "Bader charges", "method": {"name": "r²SCAN, with Bader's analysis of the density", "program": "our DFT code", "known_error": "In our tests on over 100 crystals, our DFT code's and VASP's mean charges of an element differed by 0.01 e in the median, and by about 0.3 e at most, in perchlorates, where our DFT code's match a calculation with all the electrons."}, "notes": ["A Bader charge is not an oxidation state: in a salt it's usually smaller, and in an alloy it also counts how the atoms share the space.", "Our own script averages the atoms' charges, and gives any maximum of the density on a bond between two like atoms of a non-metal or metalloid to those atoms.", "The remaining notes are on the crystal's structure and ground state.", "The gap in r²SCAN is typically 20 to 30% too narrow, by our tests."], "values": {"mean_charges_e": {"Na": 0.91, "Be": 1.76, "B": 2.42, "O": -1.66}, "mean_basin_volumes_Å3": {"Na": 9.7, "Be": 1.4, "B": 1.6, "O": 16.8}}, "structure": {"cell": {"a": 9.2, "b": 11.881, "c": 4.335}, "sites": [["Na", "4a", 0.1744, 0.1121, 0], ["Be", "4a", 0.0911, 0.5436, 0.0622], ["B", "4a", 0.0683, 0.7574, 0.1091], ["B", "4a", 0.083, 0.3356, 0.2274], ["B", "4a", 0.2222, 0.8976, 0.3869], ["O", "4a", 0.029, 0.2392, 0.3617], ["O", "4a", 0.0382, 0.4409, 0.2978], ["O", "4a", 0.1039, 0.8651, 0.2105], ["O", "4a", 0.1134, 0.6612, 0.2321], ["O", "4a", 0.1948, 0.3131, 0.0238], ["O", "4a", 0.2442, 0.506, 0.9164]], "relaxed_in": "r²SCAN", "starting_structure": "a measured one from the Crystallography Open Database"}, "ground_state": {"method": "r²SCAN", "program": "our DFT code", "energy_above_hull_meV_per_atom": 9, "magnetic_order": "none"}, "run_times": {"this_property": ["Our DFT code, r²SCAN single point with Bader charges (44 atoms, 84 k-points): 25 s on 16 vCPUs (AMD EPYC)."]}}